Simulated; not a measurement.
{"formula": "Na3CoF7", "space_group": "Cm", "property": "band gap", "method": {"name": "HSE06, without phonons or spin–orbit coupling", "program": "dft", "known_error": "In our tests on 44 magnetic insulators of 3d metals, HSE06 missed the measured gap, mostly an edge of absorption, by 0.7 eV on average, and was usually too wide."}, "notes": ["The least direct gap is taken within one spin.", "Coordinates of k are in the reciprocal axes of the conventional cell.", "The remaining notes are on the crystal's structure and ground state.", "r²SCAN+U can choose the wrong magnetic order, or give one to a crystal that really has none."], "caution": "The crystal's structure or ground state is in some doubt; see the notes after the results.", "values": {"band_gap_eV": 2.07, "gap_type": "indirect, but nearly direct", "valence_top_at": "Γ", "conduction_bottom_at": "zone-boundary point k = (0, 1, 0)", "least_direct_gap_eV": 2.08, "least_direct_gap_at": "zone-boundary point k = (0, 1, 0)", "sizes_of_the_largest_moments_within_atomic_spheres_μB": {"Co": 0.91}}, "structure": {"cell": {"a": 7.457, "b": 7.377, "c": 5.632, "beta": 115.81}, "sites": [["Na", "2a", 0, 0, 0], ["Na", "4b", 0.01, 0.2735, 0.5345], ["Co", "2a", 0.4995, 0, 0.0276], ["F", "2a", 0.3496, 0, 0.2107], ["F", "2a", 0.6545, 0, 0.8526], ["F", "2a", 0.979, 0, 0.6097], ["F", "4b", 0.1432, 0.3226, 0.2403], ["F", "4b", 0.3537, 0.1726, 0.8086]], "relaxed_in": "r²SCAN+U (U = 2.3 eV on Co)", "starting_structure": "a calculated one from the Open Quantum Materials Database"}, "ground_state": {"method": "r²SCAN+U", "program": "dft", "energy_above_hull_meV_per_atom": 61, "band_gap_eV": 0.73, "magnetic_order": "ferromagnetic", "kind_of_order_is_decided_in_this_method": false}, "notes_on_the_results": {"notes": ["Both edges belong to the minority spin.", "The remaining notes are on the crystal's structure and ground state.", "The magnetic order is undecided, since the lowest states are too close to rank with confidence."]}, "run_times": {"this_property": ["HSE06 single point with band energies (11 atoms, 48 k-points, bands at 3 k-points, spin-polarised): 42 s on 16 vCPUs (AMD EPYC)."]}}